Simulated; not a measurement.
{"formula": "ZrV2Mn3", "space_group": "P4/mmm", "property": "optical response and colour of a metal", "method": {"name": "r²SCAN", "program": "dft", "known_error": "In our tests on 21 metals, its reflectance near 633 nm missed the measured one by 4 percentage points in the median, but by 19 to 28 in copper, TiN and AuAl₂, and in an earlier test by 38 in VN."}, "notes": ["The spectrum is that of independent particles, without local fields or spin–orbit coupling. The free electrons' damping isn't calculated, but taken as 0.1 eV. The transitions between bands are smeared by 0.1 eV, and their lifetimes, which would smooth peaks and dips, are left out.", "A reflectance is a flat surface's at normal incidence, and the colour is that of its mirror reflection in daylight. They and ε are means over polarisations. The film is free-standing and has that mean ε, and the sunlight is AM1.5G. The sphere is far smaller than the wavelength, and a value for a range is a mean over photon energy. The dip is the lowest clear local minimum from 390 to 750 nm, and its place is only rough.", "These are the figures of the magnetic order that is given, and can change much with that order. The plasma energy and colour can be far off if the moments are false.", "The lowest plasmon is taken as the first energy at which ε₁ rises through zero with an ε₂ under 2, or under 5 if that zero is sharp. The strongest peak of energy loss can lie far higher. Over 8 eV ε₁ often grazes zero, so the plasmon can be many eV wide, and another zero could have counted. Its energy hasn't been tested against measurement.", "The remaining notes are on the crystal's structure and ground state.", "r²SCAN can give a metal moments that are too large, or that the real one lacks, and can choose the wrong order.", "r²SCAN's large moments on V or Mn made several metals' volumes over 5% too large in our tests."], "values": {"unscreened_plasma_energy_of_free_electrons_eV": 4.17, "least_unscreened_plasma_energy_over_polarisations_eV": 2.31, "polarisation_of_plasmon_and_onset": "across c", "lowest_plasmon_eV": 15.2, "interband_onset_eV": null, "reflectance_percent": {"450 nm": 48, "550 nm": 48, "633 nm": 50, "650 nm": 50}, "permittivity_at_633_nm": {"ε1": 5.5, "ε2": 20}, "dip_in_reflectance": {"wavelength_nm": 480, "reflectance_percent": 48}, "interband_ε2": {"0.5 eV": 49, "0.75 eV": 26, "1 eV": 27, "1.25 eV": 27, "1.5 eV": 23, "2 eV": 20, "3 eV": 19, "5 eV": 9.8}, "colour_CIELAB": {"L*": 76, "a*": 1, "b*": 0, "C*": 1}, "sunlight_absorbed_by_an_opaque_piece_percent": 45, "daylight_through_a_10_nm_film_percent": 24, "width_of_hyperbolic_range_eV": 0.0, "absorption_of_a_small_sphere_in_water_um2_per_um3": {"400 to 700 nm": 12, "700 to 1350 nm": 6.0}, "mean_interband_ε2_from_800_to_2500_nm": 28}, "structure": {"cell": {"a": 3.048, "c": 9.905}, "sites": [["Zr", "1a", 0, 0, 0], ["V", "2g", 0, 0, 0.3465], ["Mn", "1d", 0.5, 0.5, 0.5], ["Mn", "2h", 0.5, 0.5, 0.2069]], "relaxed_in": "r²SCAN", "starting_structure": "a guess, made by putting other elements into a known structure and scaling its cell"}, "ground_state": {"method": "r²SCAN", "program": "dft", "energy_above_hull_meV_per_atom": 27, "magnetic_order": "ferrimagnetic"}, "notes_on_the_results": {"notes": ["The free electrons' plasma energy is 4.17 eV (4.8 across c and 2.3 along c). The plasmon is given for light polarised across c, where the crystal conducts best. That polarisation's ε₁ first rises through zero at 1.44 eV, but with an ε₂ of 16 that is too damped to count as a plasmon. The lowest zero that is sharp, or has little loss, is the plasmon at 15.20 eV.", "For light polarised across c, the ε₂ of the transitions between bands is already over 1 at 0.3 eV, the lowest energy that is looked at, so no onset is given. A clear window, in which it stays under 1 just above the plasmon, is looked for only where the plasmon lies under 5 eV.", "At 633 nm, depending on the polarisation, it reflects 49% across c and 53% along c, a contrast of 4 points.", "The absorption of a small sphere of it in water has no strong, clear peak between 0.5 and 5 eV, but rises to 52 μm² per μm³ by 5 eV. The sphere's plasmon needs ε₁ near −3.5 and a small ε₂.", "From 0.3 eV, the lowest energy that is looked at, to 1.43 eV, ε₁ is negative for one polarisation and positive for another, and that is the widest of several such stretches. But to count as hyperbolic it has to be larger in size than ε₂ in both, and no such range is 0.05 eV wide. Within that stretch it comes nearest at 0.73 eV, where ε is −31 + 33i across c and 22 + 25i along c."]}, "run_times": {"this_property": ["r²SCAN single point with independent-particle optics (6 atoms, 972 k-points, 105 bands, k·p interpolation between the k-points, spin-polarised): 2.7 min on 4 vCPUs (AMD EPYC)."]}}